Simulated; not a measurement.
{"formula": "Ti2NiP2", "space_group": "P6_3/mmc", "property": "plasma frequency and Fermi velocity", "method": {"name": "r²SCAN", "program": "The DFT code and BoltzTraP2 26.3.1", "known_error": "In our tests on 28 metals, its plasma frequencies missed the measured ones by 13% in the median and were mostly too high, most of all in the magnets Fe and FeSn, at 1.7 and 2.6 times the measured."}, "notes": ["BoltzTraP2 interpolated the bands from 148 irreducible k-points. The sums over the Fermi surface are at 300 K, without spin–orbit coupling. The plasma frequency is Drude's, unscreened. All electrons are taken to have one mean free path λ, which isn't calculated. Correlations that make electrons heavier are left out."], "structure": {"cell": {"a": 3.66, "c": 11.979}, "sites": [["Ti", "4f", "1/3", "2/3", 0.6072], ["Ni", "2b", 0, 0, 0.25], ["P", "2a", 0, 0, 0], ["P", "2c", "1/3", "2/3", 0.25]], "relaxed_in": "r²SCAN", "starting_structure": "a calculated one from the Alexandria database"}, "values": {"plasma_frequency_eV": 2.22, "rms_fermi_velocity_1e5_m_per_s": 2.86, "resistivity_times_mean_free_path_1e-16_ohm_m2": 35.3, "lowest_plasma_frequency_eV": 2.18, "highest_plasma_frequency_eV": 2.31, "resistivity_times_mean_free_path_along_best_axis_1e-16_ohm_m2": 35.1, "resistivity_times_mean_free_path_along_worst_axis_1e-16_ohm_m2": 35.9}, "ground_state": {"method": "r²SCAN", "program": "dft", "energy_above_hull_meV_per_atom": 52, "magnetic_order": "none"}, "notes_on_the_results": {"notes": ["The plasma frequency is 2.18 eV in the ab plane and 2.31 along c, with a root mean square of 2.22. On their own k-mesh, these sums have 0.32 states per eV and atom at the Fermi level.", "The resistivity times λ is 35.1 × 10⁻¹⁶ Ω m² in the ab plane and 35.9 along c, with a harmonic mean of 35.3."]}, "run_times": {"this_property": ["r²SCAN single point with band energies (10 atoms, 484 k-points, bands at 63 k-points): 15 s on 4 vCPUs (AMD EPYC).", "r²SCAN single point with band energies, 2 runs (10 atoms, 484 k-points): 7 s (bands at 148 k-points) and 11 s (bands at 320 k-points) on 16 vCPUs (AMD EPYC).", "BoltzTraP2, band interpolation and Boltzmann transport, 2 runs (10 atoms, 9 bands): 5 s (63 irreducible k-points) and 5 s (148 irreducible k-points) on 4 vCPUs (Intel Xeon).", "Together these used 6.5 vCPU-minutes."]}}